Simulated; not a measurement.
{"formula": "PtRhTe4", "space_group": "P2/m", "property": "Bader charges", "method": {"name": "r²SCAN+rVV10, with Bader's analysis of the density", "program": "our DFT code", "known_error": "In our tests on over 100 crystals, our DFT code's and VASP's mean charges of an element differed by 0.01 e in the median, and by about 0.3 e at most, in perchlorates, where our DFT code's match a calculation with all the electrons."}, "notes": ["Sites are numbered by element in the order of the structure's list, and are given only where an element's atoms differ by 0.05 e or more.", "A Bader charge is not an oxidation state: in a salt it's usually smaller, and in an alloy it also counts how the atoms share the space.", "Our own script averages the atoms' charges, and gives any maximum of the density on a bond between two like atoms of a non-metal or metalloid to those atoms.", "Electrons between the atoms, as in an electride, count as an atom's unless the density has a maximum there.", "The values leave out spin–orbit coupling."], "structure": {"cell": {"a": 5.298, "b": 3.998, "c": 6.935, "beta": 90.03}, "sites": [["Pt", "1a", 0, 0, 0], ["Rh", "1f", 0, 0.5, 0.5], ["Te", "2m", 0.2531, 0, 0.6621], ["Te", "2n", 0.2533, 0.5, 0.172]], "relaxed_in": "r²SCAN+rVV10", "starting_structure": "a calculated one from the Alexandria database"}, "values": {"mean_charges_e": {"Pt": -0.46, "Rh": -0.2, "Te": 0.17}, "charges_of_unlike_sites_e": {"Te1": 0.13, "Te2": 0.21}, "mean_basin_volumes_Å3": {"Pt": 21.0, "Rh": 17.9, "Te": 27.0}}, "ground_state": {"method": "r²SCAN+rVV10", "program": "our DFT code", "energy_above_hull_meV_per_atom": 2, "magnetic_order": "none"}, "run_times": {"this_property": ["Our DFT code, r²SCAN+rVV10 single point with Bader charges (6 atoms, 600 k-points): 13 s on 16 vCPUs (AMD EPYC)."]}}